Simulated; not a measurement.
{"formula": "CuSc5Te8", "space_group": "F-43m", "property": "electric field gradients and quadrupole couplings", "method": {"name": "r²SCAN+rVV10", "program": "dft", "known_error": "In our tests on 74 crystals, 83 quadrupole couplings of various elements lay typically 10% from the measured ones, and within 25% four times in five, though small ones can be far off."}, "notes": ["The gradients are for atoms at rest. Vzz is the tensor's principal value of largest size. A coupling is the size of eQVzz/h, for the isotope's tabulated quadrupole moment Q (Stone, IAEA, INDC(NDS)-0833, 2021). A site's number counts its element's sites in the structure's order.", "Spin–orbit coupling is left out, which can move the gradients at and beside Te. In our tests it moved some heavy elements' by next to nothing, and Bi's in Bi₂Se₃ by over half.", "The remaining notes are on the crystal's structure and ground state.", "r²SCAN+rVV10 puts Cu's and Ag's filled d levels too high, so such a compound's gap is typically 0.6 to 1.1 eV too narrow, and can close.", "With spin–orbit coupling a gap in r²SCAN+rVV10 is usually too narrow, so it needn't be nearer the real one than the gap without."], "values": {"sites": {"Cu": {"Vzz_1e21_V_per_m2": 0.0}, "Sc1": {"Vzz_1e21_V_per_m2": 0.0}, "Sc2": {"Vzz_1e21_V_per_m2": 0.69, "asymmetry": 0.0, "Vzz_axis": "along ⟨111⟩", "isotope": "45Sc", "quadrupole_coupling_size_MHz": 3.68, "highest_NQR_line_MHz": 0.789}, "Te1": {"Vzz_1e21_V_per_m2": 1.38, "asymmetry": 0.0}, "Te2": {"Vzz_1e21_V_per_m2": 9.05, "asymmetry": 0.0}}}, "structure": {"cell": {"a": 11.921}, "sites": [["Cu", "4a", 0, 0, 0], ["Sc", "4c", 0.25, 0.25, 0.25], ["Sc", "16e", 0.6316, 0.6316, 0.6316], ["Te", "16e", 0.3836, 0.3836, 0.3836], ["Te", "16e", 0.8739, 0.8739, 0.8739]], "relaxed_in": "r²SCAN+rVV10", "starting_structure": "a calculated one from the Alexandria database"}, "ground_state": {"method": "r²SCAN+rVV10", "program": "dft", "energy_above_hull_meV_per_atom": 70, "magnetic_order": "none"}, "run_times": {"this_property": ["r²SCAN+rVV10 single point with electric field gradients (14 atoms, 5×5×5 k-mesh): 37 s on 4 vCPUs (AMD EPYC)."]}}